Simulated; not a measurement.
{"formula": "C16H20O3", "space_group": "P-1", "property": "orbital make-up of the electronic states", "method": {"name": "r²SCAN+rVV10, with Löwdin's projections of the states", "program": "our DFT code", "known_error": "In our tests on 61 crystals, our DFT code and VASP agreed within 0.05 eV on a centre and 1 point on a share nine times in ten, but another choice of orbitals often changes a share by 10 to 60% of itself, and typically moves a centre by 0.1 eV, or by 0.3 for an early metal's d and 0.7 for a metal's p."}, "notes": ["Our DFT code projects the states on free atoms' orbitals, made orthogonal by Löwdin's method, and our own script averages over energy, so counts and shares are approximate.", "A shell's centre is the mean energy of the middle 80% of its filled states, over all its element's atoms, and its marks are the means around their 10% and 90% points. Its count includes its share of the bonds, so a formally empty shell has one too.", "What a shell has below the lowest energy that is counted, as in the 2s bands of N, O and F, is left out, so its count can be short.", "Energies are from the valence-band top, and states are counted down to −12 eV. A shell may have gaps between its marks, so its centre is a mean and needn't be a level. Weight in a distant band can pull a mark far out, and the centre too.", "The shares of the highest filled and the lowest empty state are means over any states that are degenerate with them. Those within 0.3 eV can differ, since a flatter band nearby can outweigh that state.", "The rest of the states lies in shells that aren't named, such as most elements' outer s, or in no orbital, as between the atoms.", "The remaining notes are on the crystal's structure and ground state.", "In a crystal of molecules, the gap in r²SCAN+rVV10 was typically 35 to 45% narrower than by G₀W₀ in our tests."], "structure": {"cell": {"a": 7.992, "b": 8.562, "c": 10.542, "alpha": 69.08, "beta": 79.37, "gamma": 91.15}, "sites": [["C", "2i", -0.0104, 0.2379, 0.41], ["C", "2i", 0.0406, 0.7639, 0.9435], ["C", "2i", 0.0375, 0.2385, 0.2696], ["C", "2i", 0.0828, 0.7509, 0.8148], ["C", "2i", 0.1032, 0.1996, 0.4966], ["C", "2i", 0.1286, 0.2067, 0.0107], ["C", "2i", 0.1672, 0.7446, 0.0352], ["C", "2i", 0.1873, 0.7204, 0.5408], ["C", "2i", 0.1977, 0.5316, 0.616], ["C", "2i", 0.2071, 0.2175, 0.2175], ["C", "2i", 0.2377, 0.7635, 0.3849], ["C", "2i", 0.252, 0.201, 0.0898], ["C", "2i", 0.2755, 0.1698, 0.452], ["C", "2i", 0.3314, 0.163, 0.8341], ["C", "2i", 0.3446, 0.2232, 0.2967], ["C", "2i", 0.4163, 0.409, 0.2492], ["H", "2i", 0.0645, 0.1816, 0.6052], ["H", "2i", 0.1005, 0.4593, 0.5938], ["H", "2i", 0.1322, 0.6283, 0.1263], ["H", "2i", 0.1686, 0.8469, 0.0742], ["H", "2i", 0.1607, 0.6846, 0.3512], ["H", "2i", 0.1781, 0.495, 0.7282], ["H", "2i", 0.2151, 0.7354, 0.7787], ["H", "2i", 0.2254, 0.8945, 0.3251], ["H", "2i", 0.2803, 0.7903, 0.5698], ["H", "2i", 0.295, 0.7396, 0.9795], ["H", "2i", 0.3221, 0.4958, 0.5781], ["H", "2i", 0.3164, 0.4891, 0.2649], ["H", "2i", 0.3713, 0.7408, 0.3592], ["H", "2i", 0.3294, 0.1487, 0.736], ["H", "2i", 0.3825, 0.1801, 0.0551], ["H", "2i", 0.3757, 0.0505, 0.9034], ["H", "2i", 0.4169, 0.2729, 0.8177], ["H", "2i", 0.4753, 0.4523, 0.139], ["H", "2i", 0.5131, 0.4161, 0.3081], ["H", "2i", 0.4887, 0.9367, 0.6443], ["O", "2i", 0.1601, 0.1845, 0.8885], ["O", "2i", 0.3744, 0.1136, 0.5313], ["O", "2i", 0.4802, 0.1299, 0.2683]], "relaxed_in": "r²SCAN+rVV10", "starting_structure": "a measured one from the Crystallography Open Database"}, "values": {"filled_shells": {"C 2p": {"electrons_per_atom": 2.8, "centre_eV": -5.05, "lower_mark_eV": -8.8, "upper_mark_eV": -1.8}, "H 1s": {"electrons_per_atom": 0.6, "centre_eV": -5.2, "lower_mark_eV": -9.0, "upper_mark_eV": -3.0}, "O 2p": {"electrons_per_atom": 4.5, "centre_eV": -4.22, "lower_mark_eV": -8.2, "upper_mark_eV": -1.1}}, "shares_within_0.3_eV_of_the_valence_band_top_percent": {"C 2p": 73, "O 2p": 22, "H 1s": 4, "the rest": 1}, "shares_within_0.3_eV_of_the_conduction_band_bottom_percent": {"C 2p": 76, "O 2p": 17, "H 1s": 3, "the rest": 4}, "shares_of_the_highest_filled_state_percent": {"C 2p": 72, "O 2p": 23, "H 1s": 4, "the rest": 1}, "shares_of_the_lowest_empty_state_percent": {"C 2p": 77, "O 2p": 16, "H 1s": 3, "the rest": 4}}, "ground_state": {"method": "r²SCAN+rVV10", "program": "our DFT code", "energy_above_hull_meV_per_atom": 151, "magnetic_order": "none"}, "notes_on_the_results": {"notes": ["The remaining notes are on the crystal's structure and ground state.", "Its volume ends 9% smaller than in the measured structure from which it began. The calculation leaves out thermal and zero-point expansion."]}, "run_times": {"this_property": ["Our DFT code, r²SCAN+rVV10 single point with density of states (78 atoms, 48 k-points, 294-point k-mesh for the density of states): 2.8 min on 16 vCPUs (AMD EPYC)."]}}